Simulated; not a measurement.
{"material": "amorphous SiO₂/largely crystalline HfO₂ with an oxide layer of 50% Ce and 50% Dy", "family": "dipole layers between amorphous silica and largely crystalline hafnia", "design": {"dopant": "Ce", "codopant": "Dy", "share": 50}, "added_cations_1e14_per_cm2": {"Ce": 3.63, "Dy": 3.63}, "method": "Learned potentials made this structure. NEP89 quenched the two films, and PET-MAD relaxed them, and then, with every mass set to 25 u, melted the middle of the stack at 5000 K, held it at 3200 K for 4.5 ps, cooled it to 1400 K in 9 ps and then to 100 K, and relaxed it. r²SCAN in our DFT code at 500 eV (PAW, Γ point, dipole correction) then relaxed it for up to 12 steps, towards 0.12 eV/Å. Atoms tagged 0 stayed where the potentials put them, and those tagged 2 moved as one body. The undoped stacks' and crystalline oxides' values were calculated beforehand in our DFT code, with the same PAW files. A threshold shift is the vacuum step of a blank, which is the same stack with a layer of HfO₂, less this stack's. The learned potential is poor for open 4f shells, so it melted Y in place of Dy, and only the DFT relaxation tells the two apart. There Dy is trivalent, with its 4f electrons held in the core, so their levels are left out of the gap.", "check_against_measurements": "This method missed its check: for six elements, differences between mean shifts were 0.32 V off, where 0.25 was allowed and predicting no change gives 0.44. That supports a large change's direction, and not its size. The other quantities are unchecked. No measured shift was compared for Ce. Measured with Dy alone, in other stacks: about −0.25 V from a 1 nm cap, of which an unknown share reached the interface (Van Elshocht et al., Journal of Vacuum Science and Technology B 27, 209, 2009).", "limits": "There is no silicon channel, gate metal or fixed charge, and the layer was put at the interface by hand. The potentials have no explicit long-range electrostatics. PET-MAD's energies favour large dipoles more than r²SCAN's do, so it probably exaggerates differences between layers. The slab's free faces can set its gap. The melt's height is fixed by an assumed volume for each oxide, which the added thickness mostly repeats.", "note": "This is one small glass. Its step scatters from glass to glass by 0.6 to 1.2 V, depending on the layer, so only the mean of many is a prediction. A state's shares are as our DFT code divides it among the atoms, and another division would give other shares.", "caution": "Some of these results are doubtful; see the notes after them.", "zero_of_the_shifts": "The blank only adds HfO₂ to HfO₂, which should shift nothing, yet its vacuum step lies 0.26 ± 0.05 V from that of the stack with no layer, for an unknown cause. So the zero of these shifts is unsure by about that much, and those from the blank were mostly more negative than the measured ones.", "threshold_shift_of_all_cells_V": {"mean": -0.493, "standard_error": 0.064, "cells": 121, "mean_from_the_stack_with_no_layer": -0.224}, "r2SCAN": {"vacuum_step_hafnia_less_silica_eV": -1.061, "slab_gap_eV": 0.777, "highest_filled_state_shares": {"Si": 0.0, "O": 0.95, "Hf": 0.05, "Dy": 0.0, "Ce": 0.0}, "lowest_empty_state_shares": {"Si": 0.0, "O": 0.03, "Hf": 0.0, "Dy": 0.0, "Ce": 0.96}, "threshold_shift_V": -0.856, "largest_force_left_eV_per_angstrom": 0.084, "dopants": {"Ce": {"effective_coordination_number": 5.19, "oxygen_bond_angstrom": 2.269, "share_of_its_oxygens_on_Si": 0.38, "share_of_its_oxygens_on_Hf": 0.71}, "Dy": {"effective_coordination_number": 5.53, "oxygen_bond_angstrom": 2.288, "share_of_its_oxygens_on_Si": 0.3, "share_of_its_oxygens_on_Hf": 0.8}}, "Si_O_Si_bridges": 42, "oxygens_on_one_Si": 12, "O_O_bonds": 0}, "structure_from_the_learned_potentials": {"cell_angstrom": [10.5, 10.5, 29.0], "elements": "Si Si O O Si O Si O O O O O Si O O O Si O O O O Si O O Si O O O O O Si O O O O O O Si O O Si O O O Si O O O O O O Si O Si O O O Si O Si Si O Si Si Si Si Si O Si O Si O O O O Hf O Hf O O Hf O O Hf Hf Hf O Hf Hf O Hf O O O O O O O O Hf Hf O O O Hf Hf O Hf O O O O O Hf O O Hf Hf O O O Hf O O O O O Hf O O O Hf Hf O O O O Hf Hf Hf O O O O O O O O Dy O O O O Ce O O Ce Ce Dy O O Ce Dy O Dy O", "tags": "1110110010101001010011110011100110001110111001110010000001111010000001102221222211111211211112222121222122122211211222111121112111222122112121211111111111111111111111", "positions_angstrom": [[9.852, 7.193, 11.616], [9.608, 4.26, 11.434], [9.549, 7.42, 9.966], [8.092, 8.083, 7.61], [0.109, 2.542, 8.905], [6.66, 8.156, 16.867], [3.524, 4.917, 7.635], [3.116, 3.634, 6.691], [1.517, 9.657, 9.938], [4.098, 6.416, 5.143], [4.274, 3.194, 11.331], [0.769, 2.7, 5.714], [0.255, 0.116, 10.523], [2.774, 8.664, 6.113], [2.64, 6.227, 7.276], [7.497, 1.255, 9.656], [5.498, 5.743, 5.776], [10.39, 3.53, 10.174], [1.29, 6.825, 5.188], [4.812, 10.078, 5.707], [4.081, 8.319, 9.84], [4.65, 3.986, 12.759], [10.422, 5.635, 11.786], [3.742, 0.226, 10.737], [6.309, 0.128, 5.902], [5.06, 5.32, 7.282], [6.258, 6.719, 10.216], [1.958, 10.319, 13.682], [3.538, 4.383, 9.158], [6.863, 2.955, 7.345], [2.055, 2.389, 6.67], [5.084, 2.097, 8.978], [5.639, 7.068, 14.455], [10.346, 6.828, 7.529], [1.585, 2.335, 8.229], [8.13, 5.674, 8.623], [9.85, 10.145, 15.001], [7.65, 10.468, 10.688], [6.629, 9.269, 10.247], [6.619, 6.899, 5.72], [6.653, 0.337, 13.696], [10.273, 1.028, 9.28], [8.474, 7.404, 12.428], [3.594, 10.123, 8.143], [2.75, 7.057, 5.882], [8.134, 4.838, 11.055], [6.12, 4.23, 9.728], [5.083, 8.053, 12.16], [6.418, 1.572, 5.142], [9.166, 7.465, 5.288], [9.231, 10.03, 10.893], [3.431, 10.082, 6.536], [10.021, 4.987, 5.777], [7.791, 7.989, 6.002], [2.642, 0.963, 6.172], [6.151, 4.342, 5.168], [6.517, 0.387, 7.487], [4.49, 7.04, 13.295], [0.476, 8.107, 12.397], [3.158, 9.674, 9.641], [4.727, 3.456, 9.78], [9.66, 3.036, 7.698], [7.167, 5.414, 9.913], [9.029, 7.041, 8.449], [10.364, 6.546, 5.918], [6.956, 3.012, 5.712], [6.589, 1.735, 8.372], [8.534, 3.008, 5.315], [9.867, 3.431, 6.123], [10.025, 1.114, 17.463], [5.532, 8.112, 10.594], [7.341, 9.453, 5.449], [6.029, 7.435, 23.851], [8.421, 9.184, 21.844], [3.221, 0.434, 23.799], [5.407, 0.382, 18.53], [5.7, 2.184, 22.04], [9.838, 0.43, 22.33], [6.028, 0.435, 23.852], [3.172, 9.185, 21.842], [1.454, 0.488, 17.23], [1.6, 5.532, 16.897], [3.348, 1.148, 17.786], [3.148, 2.237, 19.628], [7.771, 3.501, 14.355], [7.173, 9.184, 23.429], [2.276, 7.103, 19.01], [8.733, 9.162, 19.682], [4.587, 7.434, 22.325], [7.469, 7.569, 19.747], [3.098, 5.424, 18.113], [1.529, 9.664, 18.83], [4.497, 9.04, 18.219], [5.7, 5.684, 22.039], [3.171, 2.185, 21.842], [0.779, 0.431, 23.855], [3.171, 5.687, 21.843], [5.338, 2.342, 19.03], [8.469, 3.935, 23.804], [9.719, 2.178, 19.269], [1.925, 5.681, 23.43], [6.028, 3.935, 23.853], [0.45, 9.183, 22.042], [6.19, 3.791, 13.113], [7.174, 5.683, 23.43], [1.924, 2.182, 23.43], [1.267, 2.172, 18.999], [7.174, 2.183, 23.43], [0.779, 3.932, 23.858], [3.22, 3.934, 23.798], [4.097, 0.327, 20.192], [4.626, 7.469, 20.214], [8.421, 2.185, 21.845], [5.85, 7.286, 18.632], [9.521, 5.918, 17.836], [3.221, 7.434, 23.801], [9.837, 7.432, 22.33], [4.588, 3.935, 22.326], [5.656, 0.424, 16.552], [9.647, 4.037, 20.149], [8.046, 2.697, 18.258], [8.71, 5.823, 19.614], [0.449, 5.682, 22.043], [3.639, 3.136, 13.724], [1.907, 1.686, 15.583], [9.91, 7.448, 20.136], [0.448, 2.182, 22.045], [3.072, 8.818, 19.736], [3.428, 4.153, 19.702], [10.398, 7.248, 15.233], [0.781, 7.432, 23.855], [1.926, 9.181, 23.429], [9.837, 3.932, 22.331], [1.748, 9.182, 16.23], [8.47, 7.434, 23.804], [8.47, 0.433, 23.802], [9.337, 9.007, 17.759], [6.359, 3.614, 17.864], [4.588, 0.436, 22.327], [1.241, 8.491, 14.255], [5.699, 9.185, 22.039], [9.647, 0.431, 20.225], [8.421, 5.686, 21.845], [7.234, 10.272, 18.865], [3.178, 7.7, 14.043], [7.703, 1.37, 14.416], [9.614, 3.034, 15.287], [4.228, 5.555, 12.695], [0.62, 7.671, 17.634], [7.086, 0.396, 12.143], [6.764, 5.359, 18.77], [9.372, 3.268, 12.701], [4.521, 6.533, 17.303], [3.151, 1.023, 12.536], [6.949, 9.462, 14.539], [8.234, 5.34, 14.932], [4.083, 2.251, 15.788], [8.341, 0.037, 16.476], [8.018, 7.427, 14.445], [4.149, 3.821, 17.124], [6.42, 3.259, 15.914], [4.95, 8.682, 15.861], [10.185, 5.045, 15.949], [0.821, 1.033, 11.751], [10.468, 1.486, 13.977], [5.042, 0.631, 13.86]]}, "structure_after_r2SCAN": {"cell_angstrom": [10.5, 10.5, 29.0], "elements": "Si Si O O Si O Si O O O O O Si O O O Si O O O O Si O O Si O O O O O Si O O O O O O Si O O Si O O O Si O O O O O O Si O Si O O O Si O Si Si O Si Si Si Si Si O Si O Si O O O O Hf O Hf O O Hf O O Hf Hf Hf O Hf Hf O Hf O O O O O O O O Hf Hf O O O Hf Hf O Hf O O O O O Hf O O Hf Hf O O O Hf O O O O O Hf O O O Hf Hf O O O O Hf Hf Hf O O O O O O O O Dy O O O O Ce O O Ce Ce Dy O O Ce Dy O Dy O", "tags": "1110110010101001010011110011100110001110111001110010000001111010000001102221222211111211211112222121222122122211211222111121112111222122112121211111111111111111111111", "positions_angstrom": [[9.904, 7.169, 11.569], [9.638, 4.248, 11.368], [9.57, 7.425, 9.945], [8.092, 8.083, 7.61], [0.107, 2.507, 8.881], [6.895, 8.123, 16.646], [3.524, 4.917, 7.635], [3.116, 3.634, 6.691], [1.54, 9.624, 9.918], [4.098, 6.416, 5.143], [4.318, 3.167, 11.297], [0.769, 2.7, 5.714], [0.282, 0.09, 10.483], [2.774, 8.664, 6.113], [2.64, 6.227, 7.276], [7.541, 1.272, 9.618], [5.498, 5.743, 5.776], [10.422, 3.503, 10.14], [1.29, 6.825, 5.188], [4.812, 10.078, 5.707], [4.112, 8.297, 9.8], [4.722, 3.983, 12.695], [10.472, 5.606, 11.722], [3.781, 0.196, 10.709], [6.309, 0.128, 5.902], [5.06, 5.32, 7.282], [6.278, 6.708, 10.213], [2.077, 10.262, 13.518], [3.544, 4.383, 9.159], [6.863, 2.955, 7.345], [2.055, 2.389, 6.67], [5.081, 2.083, 8.963], [5.739, 7.012, 14.343], [10.346, 6.828, 7.529], [1.585, 2.335, 8.229], [8.13, 5.674, 8.623], [9.995, 9.992, 14.775], [7.683, 10.465, 10.617], [6.672, 9.263, 10.168], [6.619, 6.899, 5.72], [6.734, 0.335, 13.601], [10.291, 0.98, 9.226], [8.549, 7.37, 12.409], [3.594, 10.123, 8.143], [2.75, 7.057, 5.882], [8.156, 4.824, 11.038], [6.136, 4.216, 9.714], [5.135, 8.096, 12.108], [6.418, 1.572, 5.142], [9.166, 7.465, 5.288], [9.256, 10.024, 10.871], [3.431, 10.082, 6.536], [10.021, 4.987, 5.777], [7.791, 7.989, 6.002], [2.642, 0.963, 6.172], [6.151, 4.342, 5.168], [6.517, 0.387, 7.487], [4.571, 7.026, 13.195], [0.558, 8.083, 12.286], [3.177, 9.644, 9.625], [4.743, 3.453, 9.744], [9.66, 3.036, 7.698], [7.178, 5.405, 9.905], [9.029, 7.041, 8.449], [10.364, 6.546, 5.918], [6.956, 3.012, 5.712], [6.589, 1.735, 8.372], [8.534, 3.008, 5.315], [9.867, 3.431, 6.123], [10.2, 1.056, 17.24], [5.571, 8.12, 10.538], [7.341, 9.453, 5.449], [6.316, 7.407, 23.619], [8.708, 9.156, 21.612], [3.508, 0.406, 23.566], [5.646, 0.358, 18.347], [5.987, 2.157, 21.808], [10.125, 0.403, 22.097], [6.315, 0.407, 23.619], [3.459, 9.158, 21.61], [1.652, 0.454, 17.065], [1.807, 5.513, 16.732], [3.571, 1.102, 17.562], [3.357, 2.2, 19.424], [7.913, 3.471, 14.217], [7.46, 9.156, 23.196], [2.521, 7.077, 18.83], [8.986, 9.13, 19.481], [4.874, 7.407, 22.092], [7.721, 7.546, 19.551], [3.312, 5.416, 17.934], [1.751, 9.624, 18.649], [4.742, 9.021, 18.01], [5.987, 5.656, 21.807], [3.458, 2.158, 21.61], [1.066, 0.404, 23.622], [3.458, 5.66, 21.61], [5.528, 2.316, 18.83], [8.756, 3.908, 23.571], [9.928, 2.148, 19.056], [2.212, 5.654, 23.197], [6.316, 3.908, 23.621], [0.736, 9.155, 21.809], [6.252, 3.754, 13.062], [7.461, 5.656, 23.197], [2.211, 2.154, 23.197], [1.48, 2.103, 18.757], [7.46, 2.156, 23.198], [1.066, 3.905, 23.625], [3.507, 3.907, 23.565], [4.33, 0.292, 19.967], [4.883, 7.445, 19.984], [8.708, 2.158, 21.613], [6.116, 7.255, 18.434], [9.727, 5.872, 17.624], [3.508, 7.407, 23.568], [10.124, 7.404, 22.097], [4.875, 3.908, 22.093], [5.904, 0.401, 16.383], [9.913, 4.008, 19.912], [8.218, 2.636, 18.093], [8.948, 5.785, 19.412], [0.736, 5.655, 21.81], [3.695, 3.184, 13.68], [2.067, 1.603, 15.369], [10.179, 7.418, 19.869], [0.735, 2.155, 21.812], [3.314, 8.798, 19.533], [3.604, 4.112, 19.49], [10.515, 7.192, 15.098], [1.068, 7.404, 23.622], [2.213, 9.153, 23.196], [10.124, 3.904, 22.098], [1.92, 9.13, 16.076], [8.757, 7.407, 23.572], [8.757, 0.405, 23.57], [9.542, 8.962, 17.534], [6.556, 3.594, 17.702], [4.875, 0.408, 22.094], [1.297, 8.482, 14.146], [5.986, 9.158, 21.806], [9.905, 0.396, 19.992], [8.708, 5.659, 21.612], [7.479, 10.238, 18.647], [3.275, 7.672, 13.97], [7.87, 1.307, 14.288], [9.755, 3.002, 15.152], [4.318, 5.554, 12.568], [0.823, 7.606, 17.506], [7.069, 0.423, 12.037], [7.001, 5.342, 18.573], [9.422, 3.221, 12.607], [4.74, 6.535, 17.108], [3.198, 1.063, 12.466], [7.004, 9.425, 14.377], [8.358, 5.291, 14.839], [4.306, 2.218, 15.645], [8.493, -0.047, 16.319], [8.159, 7.394, 14.438], [4.38, 3.827, 16.953], [6.589, 3.16, 15.783], [5.079, 8.616, 15.719], [10.392, 5.014, 15.755], [0.865, 1.034, 11.684], [10.559, 1.422, 13.876], [5.135, 0.702, 13.792]]}, "notes_on_the_results": {"known_limit": "Where our DFT code holds a lanthanide's 4f shell in the core, it uses pslibrary's PAW files with an added f projector. That projector was set by agreement with VASP, so a repeat in VASP isn't wholly independent. "}, "run_times": ["melt and quench of 2 cells with the learned potential PET-MAD, 64 runs (166 atoms): 2,069 to 6,482 s each on 4 vCPUs (AMD EPYC, Intel Xeon).", "r²SCAN relaxation in our DFT code, 128 runs (166 atoms): 449 to 12,205 s each on 16 vCPUs (AMD EPYC, Intel Xeon).", "HSE06 single point in our DFT code, 3 runs (166 atoms): 586 to 864 s each on 16 vCPUs (AMD EPYC, Intel Xeon)."]}